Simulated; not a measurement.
{"formula": "RbMgPO4·6H2O", "space_group": "Pmn2_1", "property": "second-order optical susceptibility", "method": {"name": "r²SCAN perturbation theory to third order, for the electrons at low frequency with the ions held, on the structure from r²SCAN+rVV10", "program": "The DFT code, with our own scripts for the figures over directions", "known_error": "In our tests on 17 crystals with gaps over 1.5 eV in r²SCAN, a main entry was typically 15% from the one measured with infrared light and at worst 3 times it, in NaNO₂, and small entries were far rougher."}, "notes": ["The response has local fields but no excitons, and keeps r²SCAN's own gap, which is about 5.6 eV on its k-mesh, though a mesh can miss the band edges.", "d is half of χ⁽²⁾, in Voigt's notation with x, y and z along a, b and c. Symmetry, and Kleinman's at low frequency, gives the entries that aren't listed, and all change sign in the inverted crystal.", "A powder's d is Kurtz and Perry's root mean square over orientations, which ignores phase matching. The largest d is a size, without its sign.", "Miller's ratio is the powder's d over the cube of the mean linear susceptibility.", "The groups that contain hydrogen are held in one orientation here. In a real crystal such groups often turn or are disordered, which can average their share of the effect away.", "The remaining notes are on the crystal's structure and ground state.", "The gap in r²SCAN+rVV10 is typically 20 to 30% too narrow, by our tests."], "caution": "Some of these results are doubtful; see the notes after them.", "values": {"powder_d_pm_per_V": 0.52, "largest_d_with_pump_and_harmonic_polarised_alike_pm_per_V": 0.84, "light_polarised_for_that_d": "along c", "d_pm_per_V": {"d33": 0.84, "d32": -0.54, "d31": -0.48}, "refractive_indices_for_light_polarised": {"along a": 1.504, "along b": 1.507, "along c": 1.506}, "miller_ratio_pm_per_V": 0.256}, "structure": {"cell": {"a": 6.735, "b": 6.105, "c": 11.235}, "sites": [["Rb", "2a", 0, 0.1615, 0.0104], ["Mg", "2a", 0, 0.1063, 0.3579], ["H", "2a", 0, 0.6543, 0.3903], ["H", "2a", 0, 0.7641, 0.5201], ["H", "4b", 0.1188, 0.4864, 0.2376], ["H", "4b", 0.2032, 0.2897, 0.5456], ["H", "4b", 0.1762, 0.6922, 0.925], ["H", "4b", 0.1737, 0.9015, 0.7117], ["H", "4b", 0.2523, 0.8524, 0.2247], ["P", "2a", 0, 0.5194, 0.7218], ["O", "2a", 0, 0.421, 0.2774], ["O", "2a", 0, 0.5451, 0.8576], ["O", "2a", 0, 0.7483, 0.6616], ["O", "2a", 0, 0.7939, 0.4325], ["O", "4b", 0.1882, 0.3965, 0.6805], ["O", "4b", 0.2144, 0.0062, 0.2409], ["O", "4b", 0.2258, 0.2153, 0.4682]], "relaxed_in": "r²SCAN+rVV10", "starting_structure": "a measured one from the Crystallography Open Database"}, "ground_state": {"method": "r²SCAN+rVV10", "program": "dft", "energy_above_hull_meV_per_atom": 0, "magnetic_order": "none"}, "notes_on_the_results": {"notes": ["A polar vibration, at 32 cm⁻¹, is too near zero to tell whether the crystal would distort."]}, "run_times": {"this_property": ["r²SCAN DFPT Raman tensors and χ⁽²⁾ with their ground state (50 atoms, 18 k-points, 32-point k-mesh for the density and further k-points of its own for the field's response): 2.6 min on 16 vCPUs (Intel Xeon)."]}}